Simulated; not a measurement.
{"formula": "LiAl3", "space_group": "Pm-3m", "property": "relaxed structure and ground state", "method": {"name": "vdW-DF3-opt2", "program": "VASP 6.6.1", "in_general": "The crystal is relaxed with density functional theory in VASP, a plane-wave PAW code, using vdW-DF3-opt2, a nonlocal van der Waals functional, with spin. DFT starts from a learned potential's guess (PET-MAD or PET-OMat) where that lies near the starting structure, and from the starting structure too where the guess goes far. A few collinear magnetic orders are tried wherever a moment survives, and the relaxation keeps the starting symmetry unless such an order lowers it. All this is at 0 K, for perfectly ordered crystals, without zero-point energy, spin–orbit coupling or a Hubbard U. VASP gives the energies, forces and stresses, and our own optimiser moves the atoms and the cell, with the stress corrected for the finite cutoff."}, "values": {"volume_Å3_per_atom": 16.17, "density_g_per_cm3": 2.26, "formation_energy_eV_per_atom": -0.116, "band_gap_eV": 0.0, "magnetic_order": "none"}, "structure": {"cell": {"a": 4.014}, "sites": [["Li", "1a", 0, 0, 0], ["Al", "3c", 0, 0.5, 0.5]], "relaxed_in": "vdW-DF3-opt2", "starting_structure": "a calculated one from the Materials Project", "before_relaxation": {"space_group": "Pm-3m", "cell": {"a": 3.996}, "sites": [["Li", "1a", 0, 0, 0], ["Al", "3c", 0, 0.5, 0.5]]}}, "notes_on_the_results": {"notes": ["Relaxed LiAl₃: space group Pm-3m, 4 atoms in the primitive cell, 16.17 Å³ per atom, 2.26 g/cm³", "Neighbours: Li has 12 Al at 2.84 Å [cuboctahedron]. Al has 4 Li at 2.84 Å and 8 Al at 2.84 Å [cuboctahedron].", "Formation energy: −0.116 eV per atom, from bcc Li (space group Im-3m) and fcc Al (space group Fm-3m).", "Magnetism: no moments survive from a start with parallel spins.", "Band gap (vdW-DF3-opt2): none, so it is a metal. The density of states at the Fermi level, averaged over about 0.1 eV, is 0.33 per eV per atom."]}, "run_times": {"this_calculation": ["VASP, vdW-DF3-opt2 single point (4 atoms, 5×5×5 k-mesh, spin-polarised, light settings): 7 s on 16 vCPUs (AMD EPYC).", "The learned potential PET-OMat, finite-difference Hessian to precondition DFT's relaxation, 2 runs (4 atoms): 9 to 14 s each on 4 vCPUs (AMD EPYC).", "VASP, vdW-DF3-opt2 relaxation, 2 runs (4 atoms, 3 steps): 27 s (500 k-points) and 29 s (13×13×13 k-mesh) on 16 vCPUs (AMD EPYC).", "VASP, vdW-DF3-opt2 single point with band energies (4 atoms, 686 k-points, bands at 100 k-points): 15 s on 16 vCPUs (AMD EPYC).", "Together these used 22 vCPU-minutes."]}}